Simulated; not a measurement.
{"formula": "Co2FeSi", "space_group": "Fm-3m", "property": "orbital make-up of the electronic states", "method": {"name": "r²SCAN, with Löwdin's projections of the states", "program": "our DFT code", "known_error": "In our tests on 61 crystals, our DFT code and VASP agreed within 0.05 eV on a centre and 1 point on a share nine times in ten, but another choice of orbitals often changes a share by 10 to 60% of itself, and typically moves a centre by 0.1 eV, or by 0.3 for an early metal's d and 0.7 for a metal's p."}, "notes": ["Our DFT code projects the states on free atoms' orbitals, made orthogonal by Löwdin's method, and our own script averages over energy, so counts and shares are approximate.", "A shell's centre is the mean energy of the middle 80% of its filled states, over all its element's atoms, and its marks are the means around their 10% and 90% points. Its count includes its share of the bonds, so a formally empty shell has one too.", "Energies are from the Fermi level, and states are counted down to −12 eV, or −17 for Si 3p. A shell may have gaps between its marks, so its centre is a mean and needn't be a level. Weight in a distant band can pull a mark far out, and the centre too.", "Densities of states are of both spins, and are converged to about 5%, except beside narrow peaks and in dips. Those at the Fermi level are averaged over about 0.1 eV, so beside a steep edge they take in its tail.", "The rest of the states lies in shells that aren't named, such as most elements' outer s, or in no orbital, as between the atoms. Most metals' empty p shells aren't projected on, so their neighbours' counts and shares take in part of that weight.", "The remaining notes are on the crystal's structure and ground state.", "r²SCAN can give a metal moments that are too large, or that the real one lacks, and can choose the wrong order."], "values": {"filled_shells": {"Co 3d": {"electrons_per_atom": 7.9, "centre_eV": -3.04, "lower_mark_eV": -5.4, "upper_mark_eV": -1.5}, "Fe 3d": {"electrons_per_atom": 6.6, "centre_eV": -4.06, "lower_mark_eV": -6.2, "upper_mark_eV": -2.3}, "Si 3p": {"electrons_per_atom": 3.3, "centre_eV": -5.23, "lower_mark_eV": -7.6, "upper_mark_eV": -1.7}}, "states_at_the_fermi_level_per_eV_per_atom": 0.17, "mean_states_per_eV_per_atom_in_ranges_from_the_fermi_level": {"−1.5 to 0 eV": 0.37, "−0.3 to 0 eV": 0.16, "0 to 0.3 eV": 0.21, "0 to 1.5 eV": 1.01}, "shares_at_the_fermi_level_percent": {"Co 3d": 30, "Si 3p": 29, "Fe 3d": 21, "the rest": 21}, "states_at_the_fermi_level_per_eV_per_atom_of_its_element": {"Co 3d": 0.099, "Fe 3d": 0.14, "Si 3p": 0.19}}, "structure": {"cell": {"a": 5.6}, "sites": [["Co", "8c", 0.25, 0.25, 0.25], ["Fe", "4a", 0, 0, 0], ["Si", "4b", 0.5, 0.5, 0.5]], "relaxed_in": "r²SCAN", "starting_structure": "a calculated one from the Materials Project"}, "ground_state": {"method": "r²SCAN", "program": "our DFT code", "energy_above_hull_meV_per_atom": 0, "magnetic_order": "ferromagnetic"}, "notes_on_the_results": {"notes": ["Within 1.5 eV of the Fermi level the density of states, per eV and atom and averaged over about 0.1 eV, is highest (1.72) at +0.70 eV. It stays above half of that from +0.38 to +1.33 eV. Within 1.5 eV of the Fermi level it is lowest (0.15) at −0.20 eV."]}, "run_times": {"this_property": ["Our DFT code, r²SCAN single point with density of states (4 atoms, 11×11×11 k-mesh, 20×20×20 k-mesh for the density of states, spin-polarised): 16 s on 4 vCPUs (AMD EPYC)."]}}